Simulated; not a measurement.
{"formula": "Ba3Tm4O9", "space_group": "R32", "property": "lattice thermal conductivity", "of": {"temperature_K": 600}, "method": {"name": "the phonons' Boltzmann equation with three-phonon, four-phonon and isotope scattering, and wave-like tunnelling between branches, on forces from r²SCAN", "program": "Our DFT code, phono3py 4.13 and FourPhonon 1.3, with our own scripts for the force constants", "known_error": "In our tests near 300 K, some in PBEsol, crystals that were too anharmonic for this method or had imaginary modes came out at 0.3 to 4 times the measured value."}, "notes": ["An element's sites are numbered in the order in which the structure lists them.", "Wavevectors q are in the reciprocal axes of the conventional cell.", "Our tests of these vibrations against measurement had no crystal with a partly filled 4f shell in the core.", "The remaining notes are on the crystal's structure and ground state.", "A real form can lie above another if it is made at high pressure or temperature. DFT can also misrank two forms, as r²SCAN puts rutile above anatase, and hcp Co above bcc.", "Tm is calculated as trivalent, with its 4f electrons held in the core, so their moment and levels are left out. Its PAW file is pslibrary's, regenerated with an added f projector that was set by agreement with VASP.", "Tm's empty 4f level may really lie below the conduction band, and narrow the gap.", "The gap in r²SCAN is usually too narrow, unless a real 4f level lies inside it."], "caution": "Some of these results are doubtful; see the notes after them.", "values": {"conductivity_W_per_m_K": null}, "structure": {"cell": {"a": 6.012, "c": 24.972}, "sites": [["Ba", "3a", 0, 0, 0], ["Ba", "6c", 0, 0, 0.418], ["Tm", "6c", 0, 0, 0.1571], ["Tm", "6c", 0, 0, 0.2819], ["O", "9d", 0.5519, 0, 0], ["O", "18f", 0.0129, 0.4593, 0.4438]], "relaxed_in": "r²SCAN", "starting_structure": "a measured one from the Crystallography Open Database"}, "ground_state": {"method": "r²SCAN", "program": "our DFT code", "energy_above_hull_meV_per_atom": 10, "magnetic_order_without_4f_moments": "none"}, "notes_on_the_results": {"notes": ["The conductivity isn't settled, since at 600 K the calculated widths of its phonons are on average 24.5% of their frequencies, counting none as over 100%, and we trust this perturbation theory only up to 8%. Without four-phonon scattering, whose calculated rates are unsure once they are so high, the mean width would be 16.2%. The fitted force constants give no imaginary phonon.", "The solution itself came to 0.89 W/(m K), as a mean over directions. That and the figures below may be far off, and count as no values. In our tests, crystals that were too anharmonic mostly came out at 0.4 to 0.9 times their measured conductivities, but CuI at 4 times. The force constants were fitted to the forces in 86 randomly displaced supercells, with Born charges found by perturbation theory in our DFT code with r²SCAN.", "By direction, the solution came to 0.86 W/(m K) in the plane of a and b, and 0.95 along c.", "The heat capacity is 2.43 MJ/(m³ K). In displacements as large as classical thermal motion's, the cubic forces are 21% of the harmonic ones. The strongest bonds set that figure, which says little of a loosely held atom. Over all the modes, most of which carry little heat, the phonons' widths are on average 24.5% of their frequencies, and would be 16.2% without four-phonon scattering. Four-phonon collisions make 28% of the scattering of those that carry the heat.", "Half of the heat is carried by phonons below 79 cm⁻¹, and nine tenths below 403, in a spectrum that reaches 692. Half is carried by free paths of over 0.45 nm, in modes that hold 4.5% of the heat capacity. Half is carried by phonons that are faster than 1.9 km/s, and half by those that live longer than 0.31 ps. These medians follow whichever modes still carry the heat, so more scattering can raise them.", "By frequency, in steps of 100 cm⁻¹ from zero, the shares of the heat are 56, 15, 13, 7, 2 and 6%, with 2% above 600. By branch, counted from the lowest at each wavevector, the first 6 carry 5, 25, 4, 11, 2 and 3%, and the other 42 together 50%.", "These are the 8 modes with the largest shares of the heat on this mesh of 441 wavevectors, each with its number of equivalent wavevectors, its frequency, speed and lifetime, and their joint share: branch 2 at q = (1/7, 0, 0), ×6, 24 cm⁻¹, 2.4 km/s, 4.5 ps, 6.1%; branch 2 at q = (0, 0, 1/3), ×2, 11 cm⁻¹, 2.4 km/s, 33 ps, 6.0%; branch 4 at q = (1/7, 0, 0), ×6, 46 cm⁻¹, 4.8 km/s, 0.76 ps, 4.0%; branch 4 at q = (0, 1/7, 1/3), ×6, 49 cm⁻¹, 4.2 km/s, 1.2 ps, 3.9%; branch 2 at q = (1/7, 0, 1/3), ×6, 27 cm⁻¹, 2.3 km/s, 3.1 ps, 3.3%; branch 2 at q = (0, 1/7, 1/3), ×6, 25 cm⁻¹, 2.3 km/s, 2.8 ps, 2.8%; branch 6 at q = (1/7, 0, 1), ×6, 79 cm⁻¹, 3.7 km/s, 0.67 ps, 1.1%; branch 2 at q = (0, 1/7, 2/3), ×6, 30 cm⁻¹, 2.1 km/s, 1.6 ps, 1.0%. The modes nearest Γ also stand for the longer waves that the mesh misses, so their shares, and those of the lowest frequencies, depend on the mesh. The four-phonon rates are sampled at random, so the lifetime and share of a mode that is scattered mostly that way can be far off.", "It would be 18% higher without four-phonon scattering, the same with one isotope of each element, and the same by relaxation times, which treat every collision as resisting the flow. Tunnelling between modes gives 77% of it, or 0.69 W/(m K), which is left out of the shares of the heat above. In grains of 100 nm, whose walls scatter every phonon, it is 0.88 W/(m K), or 99% as much. That includes 0.69 W/(m K) of tunnelling, which was calculated again with the walls' scattering added to the modes' widths. Of the heat in those grains, tunnelling aside, half is carried below 88 cm⁻¹ and nine tenths below 423, and the lowest three branches carry 31%. With tunnelling, the conductivity within such a grain is 0.86 W/(m K) along a, 0.86 along b and 0.94 along c. Tunnelling isn't calculated again for the mean values without four-phonon scattering and with one isotope of each element, but is held at 0.69 W/(m K).", "By the fitted force constants, the lowest optical mode at Γ is 17 cm⁻¹, moving the atoms mostly along c, with 75% of its kinetic energy on Ba (75% on Ba1) and 18% on O (17% on O2); and the lowest mode of the waves that double the cell, at q = (0, 1/2, 1), is 8 cm⁻¹, moving the atoms mostly along c, with 94% of its kinetic energy on Ba (86% on Ba1). Under 40 cm⁻¹ the fit can be off by tens of cm⁻¹, and can hide a weak instability. A mode can be low because its atoms are heavy, so these shares needn't show which atom is held most loosely.", "At 600 K its phonons are strongly damped. Heat then also shifts their frequencies, which is left out, and can change the value by a third or more. The 4f levels of Tm, which scatter phonons and hold heat in a real crystal, are left out.", "A separate calculation of its harmonic spectrum, by frozen waves, found no imaginary mode at its own wavevectors.", "The remaining notes are on the crystal's structure and ground state.", "The crystal's relaxation began in space group R3 with 16 atoms in the primitive cell, and ended within 0.03 Å of the higher symmetry of space group R32.", "The crystal lies 10 meV per atom above another structure of this formula, one from our own calculations in space group R3."]}, "run_times": {"this_property": ["Drawing of randomly displaced supercells: 3 s on 4 vCPUs (AMD EPYC).", "Our DFT code, r²SCAN single point, 70 runs: from 9 s (64 atoms, 4 k-points) to 25 s (80 atoms, 2×2×2 k-mesh) on 16 vCPUs (AMD EPYC), summing to 16 min.", "Our DFT code, r²SCAN single point, 20 runs: from 13 s (64 atoms, 2 k-points) to 28 s (80 atoms, 2 k-points) on 4 vCPUs (AMD EPYC), summing to 6.3 min.", "Our DFT code, r²SCAN DFPT permittivity and Born charges with their ground state (16 atoms, 49 k-points, 64-point k-mesh for the field's response in a reduced basis): 2.3 min on 16 vCPUs (AMD EPYC).", "phono3py and FourPhonon, phonon Boltzmann transport with three-phonon scattering and randomly sampled four-phonon processes, after a fit of force constants to given forces (16 atoms, 441 three-phonon q-points): 4.6 min on 16 vCPUs (Intel Xeon).", "Together these used 6.5 vCPU-hours."]}}